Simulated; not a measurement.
{"formula": "InCl", "space_group": "Cmcm", "property": "effective masses", "method": {"name": "r²SCAN+rVV10 without spin–orbit coupling or phonons, as the bare bands' conductivity masses, averaged over each edge's carriers at 300 K", "program": "The DFT code and BoltzTraP2 26.3.1", "known_error": "In our tests against HSE06 with spin–orbit coupling, r²SCAN's mean masses were 8% off for the electrons of 12 semiconductors and 13% off for the holes of nine, which were mostly too light."}, "notes": ["The layers lie in the ac plane.", "A carrier's mass is the harmonic mean over directions.", "The distance to the next band is the least at one k-point, among the states within 0.1 eV of the edge.", "Spin–orbit coupling on its heavy atoms can change the masses markedly.", "Coordinates of k are in the reciprocal axes of the conventional cell.", "The remaining notes are on the crystal's structure and ground state.", "The gap of a halide in r²SCAN+rVV10 is typically 25 to 35% too narrow, by our tests."], "caution": "Some of these results are doubtful; see the notes after them.", "structure": {"cell": {"a": 4.187, "b": 12.122, "c": 4.434}, "sites": [["In", "4c", 0, 0.1075, 0.25], ["Cl", "4c", 0, 0.3395, 0.25]], "relaxed_in": "r²SCAN+rVV10", "starting_structure": "a calculated one from the Materials Project"}, "values": {"electron_mass_mₑ": 0.38, "electron_masses_by_direction_mₑ": {"along a": 0.34, "along c": 0.39, "along b": 0.41}, "electron_mass_within_layers_mₑ": 0.37, "electron_density_of_states_mass_mₑ": 0.64, "effective_density_of_conduction_states_at_300_K_per_cm3": 1.3e+19, "conduction_bottom_at": "near k = (0.43, 0, 0)", "distance_to_the_next_conduction_band_eV": 1.11, "hole_mass_mₑ": 0.36, "hole_masses_by_direction_mₑ": {"along c": 0.21, "along a": 0.34, "along b": 1.8}, "hole_mass_within_layers_mₑ": 0.26, "hole_density_of_states_mass_mₑ": 0.72, "effective_density_of_valence_states_at_300_K_per_cm3": 1.5e+19, "valence_top_at": "near k = (0.52, 0.02, 0)", "distance_to_the_next_valence_band_eV": 1.95}, "ground_state": {"method": "r²SCAN+rVV10", "program": "dft", "energy_above_hull_meV_per_atom": 7, "magnetic_order": "none"}, "notes_on_the_results": {"notes": ["HSE06 puts the conduction bottom near k = (0, 1, 0.33), so the electrons' masses may differ from these.", "The remaining notes are on the crystal's structure and ground state.", "The crystal's relaxation began in space group Cmc2_1 with 4 atoms in the primitive cell, and ended within 0.03 Å of the higher symmetry of space group Cmcm."]}, "run_times": {"this_property": ["r²SCAN+rVV10 single point with band energies, 7 runs (4 atoms, 100 k-points): from 5 s (bands at 44 k-points) to 11 s (bands at 320 k-points) on 4 vCPUs (AMD EPYC), summing to 59 s.", "BoltzTraP2, band interpolation and Boltzmann transport (4 atoms, 2 bands, 542 irreducible k-points): 27 s on 4 vCPUs (AMD EPYC).", "Together these used 5.7 vCPU-minutes."]}}